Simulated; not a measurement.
{"formula": "Ti(SO4)2", "space_group": "R3", "property": "refractive index and optical absorption", "method": {"name": "r²SCAN by independent particles, moved to HSE06's gap, without excitons, local fields, phonons or spin–orbit coupling", "program": "dft", "known_error": "In our tests on 54 crystals with direct gaps over 1.2 eV, it missed the refractive index measured below the gap by 3% on average, while Abbe numbers were about a quarter too high, and absorption near the edge was often only half the measured."}, "notes": ["The onsets share the error of HSE06's gap. In our tests on 25 oxides of early transition metals to which it gave 2 to 4 eV, HSE06 missed the measured gap, mostly an edge of absorption, by 0.4 eV on average, and was usually too wide.", "Coordinates of k are in the reciprocal axes of the conventional cell.", "The remaining notes are on the crystal's structure and ground state.", "The gap in r²SCAN is typically 20 to 30% too narrow, by our tests."], "caution": "The crystal's structure or ground state is in some doubt; see the notes after the results.", "structure": {"cell": {"a": 8.244, "c": 22.873}, "sites": [["Ti", "3a", 0, 0, 0], ["Ti", "3a", 0, 0, 0.1995], ["Ti", "3a", 0, 0, 0.5015], ["S", "9b", 0.0056, 0.2969, 0.1027], ["S", "9b", 0.0532, 0.6666, 0.2694], ["O", "9b", 0.0341, 0.2103, 0.0486], ["O", "9b", 0.0421, 0.8291, 0.2441], ["O", "9b", 0.0787, 0.8602, 0.5539], ["O", "9b", 0.1491, 0.6715, 0.6147], ["O", "9b", 0.1522, 0.4447, 0.4281], ["O", "9b", 0.1689, 0.7233, 0.3194], ["O", "9b", 0.1857, 0.4518, 0.8153], ["O", "9b", 0.2016, 0.4422, 0.1217]], "relaxed_in": "r²SCAN", "starting_structure": "a calculated one from the Materials Project"}, "values": {"refractive_index_at_long_wavelengths": 1.83, "electronic_permittivity": 3.34, "refractive_index_at_589_nm": 1.89, "birefringence_at_long_wavelengths": 0.001, "birefringence_at_589_nm": 0.001, "abbe_number": 16, "onset_of_direct_absorption_at_1_per_μm_eV": 3.98, "onset_above_band_gap_eV": 0.06, "onset_of_direct_absorption_at_10_per_μm_eV": 4.02, "direct_absorption_at_589_nm_per_μm": 0, "efficiency_of_an_ideal_solar_cell_0.5_μm_thick_by_direct_absorption_percent": 0.0}, "ground_state": {"method": "r²SCAN", "program": "dft", "energy_above_hull_meV_per_atom": 22, "magnetic_order": "none"}, "notes_on_the_results": {"notes": ["Every transition is moved up by 1.18 eV, which makes the least direct gap 3.98 eV, as in HSE06. The band gap in HSE06 is 3.93 eV, and without phonons nothing is absorbed between the two.", "The transition across r²SCAN's least direct gap, at the zone-boundary point k = (0, 0.5, 1), is forbidden or nearly so: its Kane energy 2|p|²/m is under 0.01 eV. No transition at that point up to 3.0 eV higher has a mean Kane energy of 1 eV. But absorption is strong just above that gap, so the transition across the least direct gap doesn't describe the edge.", "Up to 11 eV, the mean ε₂, smoothed by 0.1 eV, has peaks of 4.6 at 4.4 eV, 2.5 at 6.6 eV and 2.0 at 8.4 eV.", "The remaining notes are on the crystal's structure and ground state.", "The crystal lies 22 meV per atom above another structure of this formula, one from our own calculations in space group P-3."]}, "run_times": {"this_property": ["HSE06 single point with band energies (33 atoms, 25 k-points, bands at 6 k-points): 74 s on 16 vCPUs (AMD EPYC).", "r²SCAN single point with independent-particle optics (33 atoms, 50 k-points, 220 bands, k·p interpolation between the k-points): 39 s on 16 vCPUs (AMD EPYC).", "r²SCAN single point with independent-particle optics (33 atoms, 50 k-points, 1 k-point for the optics, 67 empty bands): 22 s on 16 vCPUs (AMD EPYC).", "Together these used 36 vCPU-minutes."]}}